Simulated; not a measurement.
{"formula": "La3Pd2PtSn3", "space_group": "P-62m", "property": "orbital make-up of the electronic states", "method": {"name": "r²SCAN, with Löwdin's projections of the states", "program": "our DFT code", "known_error": "In our tests on 61 crystals, our DFT code and VASP agreed within 0.05 eV on a centre and 1 point on a share nine times in ten, but another choice of orbitals often changes a share by 10 to 60% of itself, and typically moves a centre by 0.1 eV, or by 0.3 for an early metal's d and 0.7 for a metal's p."}, "notes": ["Our DFT code projects the states on free atoms' orbitals, made orthogonal by Löwdin's method, and our own script averages over energy, so counts and shares are approximate.", "A shell's centre is the mean energy of the middle 80% of its filled states, over all its element's atoms, and its marks are the means around their 10% and 90% points. Its count includes its share of the bonds, so a formally empty shell has one too.", "Energies are from the Fermi level, and states are counted down to −12 eV, or −17 for La 5d, Sn 5s and Sn 5p. A shell may have gaps between its marks, so its centre is a mean and needn't be a level. Weight in a distant band can pull a mark far out, and the centre too.", "Densities of states are of both spins, and are converged to about 5%, except beside narrow peaks and in dips. Those at the Fermi level are averaged over about 0.1 eV, so beside a steep edge they take in its tail.", "The rest of the states lies in shells that aren't named, such as most elements' outer s, or in no orbital, as between the atoms. Most metals' empty p shells aren't projected on, so their neighbours' counts and shares take in part of that weight.", "The d shell of La is wide enough to take in part of the neighbours' states, so its weight in the filled states and at the Fermi level can be too high.", "The f shell of La is empty in the free atom, so its count is mixed in from other states, and its weight in the filled states and at the Fermi level depends much on the projection.", "These states are calculated without spin–orbit coupling, which would split Pt 5d and Sn 5p."], "values": {"filled_shells": {"La 5d": {"electrons_per_atom": 2.1, "centre_eV": -2.62, "lower_mark_eV": -6.2, "upper_mark_eV": -0.6}, "La 4f": {"electrons_per_atom": 0.2, "centre_eV": -2.16, "lower_mark_eV": -4.3, "upper_mark_eV": -0.6}, "Pd 4d": {"electrons_per_atom": 9.2, "centre_eV": -3.55, "lower_mark_eV": -4.2, "upper_mark_eV": -2.6}, "Pt 5d": {"electrons_per_atom": 8.9, "centre_eV": -3.91, "lower_mark_eV": -5.2, "upper_mark_eV": -2.5}, "Sn 5s": {"electrons_per_atom": 1.4, "centre_eV": -7.76, "lower_mark_eV": -9.6, "upper_mark_eV": -3.4}, "Sn 5p": {"electrons_per_atom": 2.7, "centre_eV": -2.85, "lower_mark_eV": -5.5, "upper_mark_eV": -0.8}}, "states_at_the_fermi_level_per_eV_per_atom": 0.23, "mean_states_per_eV_per_atom_in_ranges_from_the_fermi_level": {"−1.5 to 0 eV": 0.46, "−0.3 to 0 eV": 0.21, "0 to 0.3 eV": 0.29, "0 to 1.5 eV": 0.67}, "shares_at_the_fermi_level_percent": {"La 5d": 45, "Sn 5p": 18, "Pd 4d": 7, "Pt 5d": 5, "La 4f": 4, "Sn 5s": 3, "the rest": 17}, "states_at_the_fermi_level_per_eV_per_atom_of_its_element": {"La 5d": 0.32, "La 4f": 0.026, "Pd 4d": 0.078, "Pt 5d": 0.11, "Sn 5s": 0.023, "Sn 5p": 0.13}}, "structure": {"cell": {"a": 7.709, "c": 4.195}, "sites": [["La", "3f", 0.4127, 0, 0], ["Pd", "2d", "1/3", "2/3", 0.5], ["Pt", "1a", 0, 0, 0], ["Sn", "3g", 0.7526, 0, 0.5]], "relaxed_in": "r²SCAN", "starting_structure": "a calculated one from the Open Quantum Materials Database"}, "ground_state": {"method": "r²SCAN", "program": "our DFT code", "energy_above_hull_meV_per_atom": 14, "magnetic_order": "none"}, "notes_on_the_results": {"notes": ["Within 1.5 eV of the Fermi level the density of states, per eV and atom and averaged over about 0.1 eV, is highest (0.97) at the upper end of that range. Within 1.5 eV of the Fermi level it is lowest (0.20) at −0.20 eV."]}, "run_times": {"this_property": ["Our DFT code, r²SCAN single point with density of states (9 atoms, 324 k-points, 1,600-point k-mesh for the density of states): 30 s on 16 vCPUs (AMD EPYC)."]}}